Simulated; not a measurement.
{"formula": "ZrSeS2", "space_group": "P2_1/m", "property": "large polarons", "method": {"name": "r²SCAN+rVV10, by Fröhlich's model and Feynman's solution of it, from the band masses, the Born charges and the vibrations at Γ, with the response to a field in r²SCAN", "program": "dft", "known_error": "In our tests on six simple semiconductors and halides, the electrons' coupling lay within 20% of the value that follows from measurements in five (listed by Devreese, arXiv:cond-mat/0004497) and was half of it in CuCl (whose measured phonon we took from memory), and holes, edges of d or f bands and compounds of Pb, Bi or Po weren't tested."}, "notes": ["Spin–orbit coupling is left out. Where an edge is made of the levels of Se, other than s levels, it can change that carrier's mass severalfold, and the other values change with the mass.", "Masses are in electron masses, at the polar phonons' energy from each band edge, and α is the Fröhlich coupling. The model leaves out short-range forces, which can trap a carrier whatever its α.", "Here k is in the reciprocal vectors of the cell that is given."], "caution": "Some of these results are doubtful; see the notes after them.", "values": {"electron_frohlich_coupling": 0.626, "electron_polaron_binding_meV": 20, "electron_polaron_mass_m_e": 0.9, "hole_frohlich_coupling": 0.525, "hole_polaron_binding_meV": 17, "hole_polaron_mass_m_e": 0.54, "mean_longitudinal_polar_phonon_meV": 32}, "structure": {"cell": {"a": 5.345, "b": 3.687, "c": 9.122, "beta": 97.41}, "sites": [["Zr", "2e", 0.2139, 0.25, 0.3357], ["Se", "2e", 0.7367, 0.25, 0.4409], ["S", "2e", 0.0201, 0.25, 0.8316], ["S", "2e", 0.6325, 0.25, 0.8355]], "relaxed_in": "r²SCAN+rVV10", "starting_structure": "a calculated one from the Open Quantum Materials Database"}, "ground_state": {"method": "r²SCAN+rVV10", "program": "dft", "energy_above_hull_meV_per_atom": 54, "magnetic_order": "none"}, "notes_on_the_results": {"notes": ["ε∞ is 7.61 and ε₀ is 10.7, and 1/ε∞ − 1/ε₀, as a mean over directions, is 0.0333. The longitudinal polar modes that screen most lie between 23 and 37 meV.", "Electrons, at the zone-boundary point k = (0, 0, 0.5): the conductivity mass is 0.77, and α uses ⟨√m⟩² = 0.97. Summed over the polar modes, α is 0.63, and with a mean phonon of 32 meV the length √(ħ/2mω) is 11.0 Å. The polaron is bound by 20.4 meV, and its mass is 0.90. With the band's anisotropy, the coupling is taken to add to the polaron's mass as α = 0.90 would in a round band. By direction and band, the masses run from about 0.36 to 3.2 or more, so one mass stands for them only roughly.", "Holes, at Γ: the conductivity mass is 0.46, and α uses ⟨√m⟩² = 0.74. Summed over the polar modes, α is 0.52, and with a mean phonon of 32 meV the length √(ħ/2mω) is 12.6 Å. The polaron is bound by 17.0 meV, and its mass is 0.54. With the band's anisotropy, the coupling is taken to add to the polaron's mass as α = 0.96 would in a round band. By direction and band, the masses run from about 0.17 to 3.3 or more, so one mass stands for them only roughly.", "With so narrow a calculated gap, ε∞ and a light band's mass can be far off, and the polarons' values with them.", "The remaining notes are on the crystal's structure and ground state.", "The crystal lies 54 meV per atom above another structure of this formula, one from our own calculations in space group P2_1/m too but with its atoms arranged differently.", "At its size, the gap in r²SCAN+rVV10 is typically 20 to 40% too narrow, by our tests, and can be under half the real one."]}, "run_times": {"this_property": ["r²SCAN+rVV10 finite-difference Γ-point phonons with their ground state (8 atoms, 140 k-points): 63 s on 16 vCPUs (AMD EPYC).", "r²SCAN DFPT permittivity and Born charges with their ground state (8 atoms, 140 k-points, 480-point k-mesh for the density and further k-points of its own for the field's response): 6.5 min on 4 vCPUs (Intel Xeon Platinum 8488C).", "r²SCAN+rVV10 single point with band energies, 2 runs (8 atoms, 140 k-points, bands at 105 k-points): 5 to 7 s each on 16 vCPUs (AMD EPYC).", "r²SCAN+rVV10 single point with band energies, 3 runs (8 atoms, 140 k-points): from 9 s (bands at 1 k-point) to 13 s (bands at 20 k-points) on 4 vCPUs (AMD EPYC), summing to 33 s.", "Together these used 48 vCPU-minutes."]}}